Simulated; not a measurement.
{"formula": "Na2ZrMo3O12", "space_group": "C2/c", "property": "spin–orbit splittings at the band edges", "method": {"name": "r²SCAN with spin–orbit coupling", "program": "dft", "known_error": "In our tests on 11 semiconductors with no atom heavier than tellurium, r²SCAN's split-off energies were typically 5% under the measured ones (in Carrier and Wei, arXiv:cond-mat/0403409), while its gaps are usually too narrow, and its spin splittings have had only one test against measurement (Sakano et al., arXiv:1205.3005)."}, "notes": ["The bands, and so the gap, were made self-consistent with spin–orbit coupling, with no atom moved.", "The crystal has an inversion, which with time reversal keeps every level twofold, so no band's spins are split.", "Coordinates of k are in the reciprocal axes of the conventional cell.", "The remaining notes are on the crystal's structure and ground state.", "A real form can lie above another if it is made at high pressure or temperature. DFT can also misrank two forms, as r²SCAN puts rutile above anatase, and hcp Co above bcc.", "In a wide-gap oxide of Ti, V, Nb, Ta, Mo or W, the gap in r²SCAN is typically 0 to 15% below the measured edge of absorption, by our tests."], "caution": "The crystal's structure or ground state is in some doubt; see the notes after the results.", "structure": {"cell": {"a": 16.335, "b": 11.289, "c": 5.014, "beta": 103.74}, "sites": [["Na", "8f", 0.1625, 0.12, 0.407], ["Zr", "4e", 0, 0.3742, 0.25], ["Mo", "4e", 0, 0.8562, 0.25], ["Mo", "8f", 0.1633, 0.3933, 0.8945], ["O", "8f", 0.0493, 0.23, 0.5222], ["O", "8f", 0.0731, 0.462, 0.624], ["O", "8f", 0.0785, 0.0561, 0.9461], ["O", "8f", 0.103, 0.3092, 0.0868], ["O", "8f", 0.2184, 0.2957, 0.7441], ["O", "8f", 0.2323, 0.4705, 0.1626]], "relaxed_in": "r²SCAN", "starting_structure": "a calculated one from the Materials Project"}, "values": {"r²SCAN_gap_without_the_coupling_eV": 3.13, "r²SCAN_gap_with_the_coupling_eV": 3.13, "valence_top_at": "near k = (1.12, 0, −0.26)", "conduction_bottom_at": "Γ", "valence_spin_splitting_meV": 0, "valence_spin_splitting_coefficient_α_eV_Å": 0, "conduction_spin_splitting_meV": 0, "conduction_spin_splitting_coefficient_α_eV_Å": 0}, "ground_state": {"method": "r²SCAN", "program": "dft", "energy_above_hull_meV_per_atom": 7, "magnetic_order": "none"}, "notes_on_the_results": {"notes": ["Without the coupling, neither edge is a threefold level that lies clear of the other bands, so no split-off energy is given.", "The remaining notes are on the crystal's structure and ground state.", "The crystal's relaxation moved far from the starting structure.", "The crystal lies 7 meV per atom above another structure of this formula, one built by analogy with a form of Na₂ThMo₃O₁₂, in space group C2/c too but with its atoms arranged differently."]}, "run_times": {"this_property": ["r²SCAN+SOC single point with band energies (36 atoms, 24 k-points, with a search for the band edges over many further k-points): 31 s on 16 vCPUs (AMD EPYC)."]}}